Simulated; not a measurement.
{"formula": "ScCrAs2", "space_group": "R-3m", "property": "relaxed structure and formation energy", "method": {"name": "r²SCAN", "program": "dft", "known_error": "On magnetic metals in our tests, it missed measured formation enthalpies by 0.08 eV per atom and volumes by 2% on average. Its competing phases and elements may have used any of our builds. Put on one zero, their energies agreed within 0.13 meV per atom in nine of ten, but about one magnetic run in fifty ended in another state."}, "notes": ["A learned potential took the relaxation's first steps, and DFT finished it. No distortion of lower symmetry was looked for, except any that an order of spins or orbitals brings, so the crystal may be unstable against one.", "The hull is built from a list of measured and predicted phases of these elements, in the same method. Most of those were relaxed by a learned potential and then loosely by DFT, which in a few left the potential's cell as it was.", "In our tests the cohesive energies of 22 transition metals missed by 0.4 eV per atom on average, and a compound carries its elements' errors in proportion.", "The states at the Fermi level are averaged over about 0.1 eV.", "Our list of phases has no other structure of this formula, so none was compared.", "r²SCAN puts the magnetic metals Cr, Fe and Co too low in energy beside many of their compounds, so one that has been made can seem unstable, most of all where that element is among its competing phases. In our tests, the formation energies of CoSb, Co₂P, Zr₂Co, HfCo₂, FeGe, FeSi and Cr₃Si lay about 0.1 to 0.2 eV per atom above measured ones, but those of Pt's alloys with Cr or Fe (CrPt₃, FePt, FePt₃ and Fe₃Pt) lay about as far below.", "r²SCAN can give a metal moments that are too large, or that the real one lacks, and can choose the wrong order."], "values": {"formation_energy_eV_per_atom": -0.937, "energy_above_hull_meV_per_atom": 62, "cohesive_energy_eV_per_atom": 4.25, "band_gap_eV": 0.0, "states_at_fermi_level_per_eV_per_atom": 0.11, "unenhanced_sommerfeld_coefficient_mJ_per_K2_per_mol_of_atoms": 0.26, "density_g_per_cm3": 5.54, "volume_Å3_per_atom": 18.48, "magnetic_order": "ferromagnetic", "kind_of_order_is_decided_in_this_method": true, "net_moment_μB_per_formula_unit": 2.9, "dimensions_of_bonding": 3, "is_polar": false, "nearest_neighbours_Å": {"Cr–As": 2.57, "Sc–As": 2.72}, "neighbours": {"Sc": "6 As at 2.72 Å [ScAs₆ octahedron]", "Cr": "6 As at 2.57 Å [CrAs₆ octahedron, angles 85 to 95°]", "As": "3 Cr at 2.57 Å and 3 Sc at 2.72 Å"}, "shortest_distances_of_other_pairs_Å": {"Sc–Cr": 3.69, "Sc–Sc": 3.8, "Cr–Cr": 3.8}, "lowest_mixture_of_other_formulas": [{"formula": "CrAs", "space_group": "P6_3/mmc", "share_of_atoms": 0.5, "formation_energy_eV_per_atom": -0.404, "structure_is_from": "the Materials Project"}, {"formula": "ScAs", "space_group": "Fm-3m", "share_of_atoms": 0.5, "formation_energy_eV_per_atom": -1.593, "structure_is_from": "the Materials Project"}], "energy_above_that_mixture_meV_per_atom": 62}, "structure": {"cell": {"a": 3.796, "c": 17.776}, "sites": [["Sc", "3a", 0, 0, 0], ["Cr", "3b", 0, 0, 0.5], ["As", "6c", 0, 0, 0.2424]], "relaxed_in": "r²SCAN", "before_relaxation": {"source": "a calculated one from the Alexandria database", "space_group": "R-3m", "cell": {"a": 3.813, "c": 17.548}, "sites": [["Sc", "3a", 0, 0, 0], ["Cr", "3b", 0, 0, 0.5], ["As", "6c", 0, 0, 0.2414]]}}, "notes_on_the_results": {"notes": ["Through its 6 As, Sc shares edges with 6 Sc and 6 Cr, and corners with 6 Cr. Through its 6 As, Cr shares edges with 6 Sc and 6 Cr, and corners with 6 Sc.", "The formation energy is relative to hcp Sc (ferromagnetic in r²SCAN, unlike the real metal; the moments lower that metal by about 40 meV per Sc atom), antiferromagnetic bcc Cr and black As (not its usual form).", "Its electrons could fill whole bands, but these overlap the next by at least 1.47 eV."]}, "run_times": {"relaxation_and_ground_state": ["The learned potential PET-OMat, first guess at the structure, which DFT may not use (4 atoms): 8 s on 4 vCPUs (Intel Xeon).", "r²SCAN single point, 5 runs: from 6 s (4 atoms, 196 k-points, spin-polarised) to 17 s (4 atoms, 864 k-points, spin-polarised, light settings) on 4 vCPUs, summing to 54 s.", "r²SCAN single point, 7 runs (spin-polarised): from 9 s (16 atoms, 196 k-points, light settings) to 31 s (16 atoms, 784 k-points) on 16 vCPUs, summing to 2.0 min.", "r²SCAN relaxation (4 atoms, 500 k-points, spin-polarised, 4 steps): 21 s on 4 vCPUs (Intel Xeon).", "r²SCAN relaxation, 4 runs (spin-polarised): from 12 s (8 atoms, 250 k-points, 5 steps) to 27 s (8 atoms, 1,568 k-points, 4 steps) on 16 vCPUs (AMD EPYC), summing to 65 s.", "r²SCAN single point with band energies (4 atoms, 3,136 k-points, bands at 300 k-points, spin-polarised): 13 s on 16 vCPUs (AMD EPYC).", "Together these used 58 vCPU-minutes."]}}